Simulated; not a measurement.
{"material": "amorphous SiO₂/largely crystalline HfO₂ with an oxide layer of 50% Ag and 50% Sn", "family": "dipole layers between amorphous silica and largely crystalline hafnia", "design": {"dopant": "Ag", "codopant": "Sn", "share": 50}, "added_cations_1e14_per_cm2": {"Ag": 3.63, "Sn": 3.63}, "method": "Learned potentials made this structure. NEP89 quenched the two films, and PET-MAD relaxed them, and then, with every mass set to 25 u, melted the middle of the stack at 5000 K, held it at 3200 K for 4.5 ps, cooled it to 1400 K in 9 ps and then to 100 K, and relaxed it. r²SCAN at 500 eV (PAW, Γ point, dipole correction) then relaxed it for up to 12 steps, towards 0.12 eV/Å. Atoms tagged 0 stayed where the potentials put them, and those tagged 2 moved as one body. The undoped stacks' and crystalline oxides' values were calculated beforehand in the DFT code, with the same PAW files. A threshold shift is the vacuum step of a blank, which is the same stack with a layer of HfO₂, less this stack's.", "check_against_measurements": "This method missed its check: for six elements, differences between mean shifts were 0.32 V off, where 0.25 was allowed and predicting no change gives 0.44. That supports a large change's direction, and not its size. The other quantities are unchecked. No measured shift was compared for Ag. No measured shift was compared for Sn.", "limits": "There is no silicon channel, gate metal or fixed charge, and the layer was put at the interface by hand. The potentials have no explicit long-range electrostatics. PET-MAD's energies favour large dipoles more than r²SCAN's do, so it probably exaggerates differences between layers. The slab's free faces can set its gap. The melt's height is fixed by an assumed volume for each oxide, which the added thickness mostly repeats.", "note": "This is one small glass. Its step scatters from glass to glass by 0.6 to 1.2 V, depending on the layer, so only the mean of many is a prediction. A state's shares are as the DFT code divides it among the atoms, and another division would give other shares.", "zero_of_the_shifts": "The blank only adds HfO₂ to HfO₂, which should shift nothing, yet its vacuum step lies 0.26 ± 0.05 V from that of the stack with no layer, for an unknown cause. So the zero of these shifts is unsure by about that much, and those from the blank were mostly more negative than the measured ones.", "threshold_shift_of_all_cells_V": {"mean": -0.548, "standard_error": 0.089, "cells": 108, "mean_from_the_stack_with_no_layer": -0.274}, "r2SCAN": {"vacuum_step_hafnia_less_silica_eV": -1.673, "slab_gap_eV": 2.342, "highest_filled_state_shares": {"O": 0.4, "Si": 0.01, "Hf": 0.02, "Ag": 0.56, "Sn": 0.0}, "lowest_empty_state_shares": {"O": 0.41, "Si": 0.02, "Hf": 0.06, "Ag": 0.47, "Sn": 0.03}, "threshold_shift_V": -0.104, "largest_force_left_eV_per_angstrom": 0.105, "dopants": {"Ag": {"effective_coordination_number": 4.26, "oxygen_bond_angstrom": 2.43, "share_of_its_oxygens_on_Si": 0.61, "share_of_its_oxygens_on_Hf": 0.67}, "Sn": {"effective_coordination_number": 5.28, "oxygen_bond_angstrom": 2.048, "share_of_its_oxygens_on_Si": 0.27, "share_of_its_oxygens_on_Hf": 0.73}}, "Si_O_Si_bridges": 42, "oxygens_on_one_Si": 12, "O_O_bonds": 0}, "structure_from_the_learned_potentials": {"cell_angstrom": [10.5, 10.5, 29.0], "elements": "O O Si O Si Si Si O O O O Si O O O O O O O Si O Si O Si O Si Si O O Si O Si O O O O O Si O O Si O Si Si O O Si O O O O Si Si O O O Si O Si O O O O O O O O Si O Si Si O O O O O Hf O O Hf Hf Hf O O Hf O O O O O Hf O O Hf Hf Hf Hf O O O O O Hf O Hf O O O Hf O O O O O O O Hf Hf Hf Hf Hf O Hf Hf O O O O O O Hf O O Hf O O O Hf O O Hf O O O Ag O O O O O Ag O Sn Ag Ag O O Sn O Sn O Sn", "tags": "101011100100100101101010100100100100001110111010000001001110011101100010112121111111211222211212121111211221211222221111112121111111211112211111111111111111111111", "positions_angstrom": [[10.104, 6.696, 19.203], [4.858, 1.587, 7.493], [5.208, 7.169, 9.283], [4.294, 5.002, 6.571], [0.319, 3.232, 11.544], [5.624, 6.795, 14.246], [4.03, 0.153, 11.052], [9.667, 4.363, 5.976], [8.791, 8.791, 8.119], [4.981, 6.971, 15.737], [9.619, 6.216, 7.639], [8.195, 3.984, 6.596], [4.494, 6.647, 10.666], [8.882, 0.385, 5.024], [7.023, 5.058, 6.24], [9.548, 2.776, 12.443], [2.601, 3.229, 5.76], [3.498, 1.068, 9.79], [7.721, 2.931, 10.569], [2.325, 1.642, 5.86], [3.486, 9.063, 11.221], [7.65, 1.052, 5.87], [2.606, 2.65, 14.285], [9.894, 7.629, 8.375], [5.614, 0.185, 11.009], [5.708, 5.776, 6.828], [1.197, 8.036, 6.1], [0.996, 5.711, 14.368], [0.794, 8.129, 7.697], [0.125, 5.529, 6.545], [6.186, 8.411, 9.555], [8.999, 10.402, 8.125], [2.305, 1.253, 7.464], [4.624, 7.455, 13.137], [0.942, 1.291, 5.118], [7.701, 0.554, 7.422], [5.988, 5.991, 8.416], [3.509, 1.893, 8.37], [7.921, 0.648, 12.127], [10.082, 6.696, 12.394], [7.057, 4.119, 14.28], [0.524, 9.231, 5.247], [9.15, 6.882, 11.069], [2.238, 1.584, 13.108], [10.233, 3.488, 10.039], [8.339, 3.732, 8.193], [3.731, 7.518, 11.792], [3.242, 3.494, 8.38], [4.696, 9.592, 6.936], [5.389, 7.23, 6.166], [7.774, 2.646, 5.817], [4.857, 0.524, 6.235], [4.173, 8.086, 6.844], [8.516, 5.485, 10.462], [3.883, 7.493, 8.338], [3.593, 0.827, 5.251], [8.68, 3.968, 9.767], [3.502, 0.805, 12.455], [1.001, 5.971, 12.785], [1.544, 5.079, 7.205], [6.196, 0.616, 5.337], [1.441, 2.096, 11.779], [8.425, 4.922, 14.528], [10.17, 7.424, 9.934], [0.556, 6.672, 5.479], [8.83, 0.205, 9.702], [2.227, 6.955, 12.219], [10.387, 0.167, 5.604], [2.803, 8.039, 5.983], [2.924, 4.26, 6.975], [8.038, 2.272, 12.032], [10.269, 0.291, 7.215], [5.058, 2.784, 20.581], [8.492, 0.973, 21.137], [6.074, 4.549, 22.152], [5.658, 1.572, 17.823], [1.799, 6.296, 23.129], [2.769, 6.25, 21.339], [0.768, 5.262, 17.349], [9.364, 4.698, 19.262], [5.819, 6.278, 18.308], [1.853, 9.937, 18.805], [7.052, 3.013, 13.077], [8.434, 8.091, 21.13], [9.484, 1.047, 22.907], [8.395, 1.267, 17.439], [5.055, 9.833, 20.501], [6.072, 1.049, 22.159], [8.27, 2.797, 23.253], [3.128, 8.047, 23.09], [6.962, 6.302, 21.534], [3.231, 1.267, 19.37], [10.101, 2.825, 18.844], [1.799, 9.793, 23.132], [3.87, 8.071, 21.172], [6.962, 2.798, 21.534], [1.538, 2.827, 19.445], [8.268, 6.291, 23.249], [10.46, 3.158, 15.645], [5.088, 6.271, 20.368], [5.628, 4.288, 17.888], [0.77, 0.903, 19.753], [9.486, 4.548, 22.894], [2.317, 8.473, 15.132], [10.004, 5.144, 15.783], [3.124, 1.045, 23.08], [0.047, 2.789, 22.19], [1.505, 8.172, 17.513], [6.962, 9.799, 21.537], [8.532, 4.594, 21.168], [0.836, 4.693, 19.962], [8.268, 9.793, 23.26], [0.046, 6.295, 22.193], [0.046, 9.793, 22.202], [6.072, 8.049, 22.161], [0.759, 4.542, 23.967], [4.034, 4.569, 21.273], [4.049, 1.021, 21.286], [1.406, 1.952, 15.809], [7.336, 2.938, 17.462], [3.512, 8.026, 16.736], [8.549, 4.599, 17.382], [9.484, 8.047, 22.902], [5.693, 10.034, 18.127], [3.126, 4.549, 23.079], [6.734, 3.162, 15.558], [7.476, 6.182, 19.558], [9.73, 7.359, 15.941], [1.072, 4.596, 11.968], [7.609, 2.896, 19.554], [0.569, 8.976, 15.915], [2.673, 9.872, 21.288], [0.759, 1.047, 23.976], [9.249, 0.932, 19.18], [2.456, 2.734, 17.399], [3.61, 9.896, 17.599], [6.508, 9.707, 16.382], [1.798, 2.794, 23.127], [0.758, 8.042, 23.974], [7.397, 9.817, 19.404], [8.692, 8.04, 19.083], [2.42, 8.071, 19.694], [9.998, 9.509, 18.717], [2.575, 2.778, 21.316], [1.62, 9.137, 13.005], [9.23, 9.787, 15.212], [7.018, 7.622, 14.191], [1.286, 0.598, 14.055], [3.403, 6.243, 17.717], [5.859, 5.206, 13.983], [7.643, 1.035, 14.995], [3.227, 4.23, 19.396], [1.643, 6.308, 18.837], [9.332, 9.492, 13.028], [2.774, 4.951, 15.778], [8.182, 8.145, 11.458], [7.494, 7.416, 17.505], [7.284, 9.766, 10.61], [5.075, 8.096, 18.316], [7.899, 8.352, 15.766], [1.064, 0.222, 16.912], [4.288, 2.844, 18.415]]}, "structure_after_r2SCAN": {"cell_angstrom": [10.5, 10.5, 29.0], "elements": "O O Si O Si Si Si O O O O Si O O O O O O O Si O Si O Si O Si Si O O Si O Si O O O O O Si O O Si O Si Si O O Si O O O O Si Si O O O Si O Si O O O O O O O O Si O Si Si O O O O O Hf O O Hf Hf Hf O O Hf O O O O O Hf O O Hf Hf Hf Hf O O O O O Hf O Hf O O O Hf O O O O O O O Hf Hf Hf Hf Hf O Hf Hf O O O O O O Hf O O Hf O O O Hf O O Hf O O O Ag O O O O O Ag O Sn Ag Ag O O Sn O Sn O Sn", "tags": "101011100100100101101010100100100100001110111010000001001110011101100010112121111111211222211212121111211221211222221111112121111111211112211111111111111111111111", "positions_angstrom": [[10.0, 6.92, 19.092], [4.858, 1.587, 7.493], [5.213, 7.175, 9.275], [4.294, 5.002, 6.571], [0.31, 3.285, 11.508], [5.573, 6.907, 14.201], [4.01, 0.163, 11.035], [9.667, 4.363, 5.976], [8.791, 8.791, 8.119], [4.968, 7.091, 15.712], [9.619, 6.216, 7.639], [8.195, 3.984, 6.596], [4.509, 6.677, 10.668], [8.882, 0.385, 5.024], [7.023, 5.058, 6.24], [9.542, 2.805, 12.402], [2.601, 3.229, 5.76], [3.496, 1.076, 9.78], [7.721, 2.952, 10.525], [2.325, 1.642, 5.86], [3.444, 9.085, 11.171], [7.65, 1.052, 5.87], [2.588, 2.741, 14.178], [9.894, 7.629, 8.375], [5.595, 0.173, 11.028], [5.708, 5.776, 6.828], [1.197, 8.036, 6.1], [0.976, 5.841, 14.347], [0.794, 8.129, 7.697], [0.125, 5.529, 6.545], [6.178, 8.434, 9.52], [8.999, 10.402, 8.125], [2.305, 1.253, 7.464], [4.534, 7.552, 13.129], [0.942, 1.291, 5.118], [7.701, 0.554, 7.422], [5.988, 5.991, 8.416], [3.509, 1.893, 8.37], [7.885, 0.708, 12.116], [10.05, 6.745, 12.379], [6.994, 4.238, 14.18], [0.524, 9.231, 5.247], [9.12, 6.912, 11.057], [2.213, 1.65, 13.032], [10.232, 3.56, 10.01], [8.339, 3.732, 8.193], [3.695, 7.55, 11.753], [3.242, 3.494, 8.38], [4.696, 9.592, 6.936], [5.389, 7.23, 6.166], [7.774, 2.646, 5.817], [4.857, 0.524, 6.235], [4.173, 8.086, 6.844], [8.486, 5.516, 10.45], [3.883, 7.493, 8.338], [3.593, 0.827, 5.251], [8.671, 4.008, 9.75], [3.467, 0.815, 12.431], [0.975, 6.037, 12.756], [1.544, 5.079, 7.205], [6.196, 0.616, 5.337], [1.447, 2.153, 11.684], [8.361, 5.041, 14.424], [10.162, 7.436, 9.934], [0.556, 6.672, 5.479], [8.828, 0.207, 9.703], [2.194, 6.984, 12.143], [10.387, 0.167, 5.604], [2.803, 8.039, 5.983], [2.924, 4.26, 6.975], [8.023, 2.325, 11.995], [10.269, 0.291, 7.215], [4.947, 2.992, 20.455], [8.384, 1.182, 21.014], [5.958, 4.761, 22.026], [5.546, 1.769, 17.714], [1.683, 6.507, 23.003], [2.662, 6.467, 21.223], [0.648, 5.43, 17.292], [9.255, 4.93, 19.151], [5.722, 6.481, 18.155], [1.757, 10.146, 18.656], [7.028, 3.123, 12.989], [8.319, 8.296, 21.007], [9.368, 1.258, 22.781], [8.306, 1.477, 17.324], [4.949, 10.043, 20.364], [5.956, 1.26, 22.034], [8.154, 3.008, 23.128], [3.013, 8.259, 22.965], [6.846, 6.513, 21.408], [3.124, 1.468, 19.243], [9.976, 3.046, 18.8], [1.683, 10.004, 23.007], [3.761, 8.281, 21.055], [6.847, 3.009, 21.409], [1.426, 3.051, 19.332], [8.152, 6.503, 23.124], [10.421, 3.337, 15.564], [4.979, 6.477, 20.238], [5.508, 4.481, 17.77], [0.668, 1.111, 19.603], [9.37, 4.759, 22.768], [2.256, 8.655, 15.006], [9.912, 5.312, 15.699], [3.009, 1.256, 22.954], [-0.068, 3.0, 22.065], [1.424, 8.351, 17.372], [6.847, 10.01, 21.412], [8.414, 4.804, 21.047], [0.73, 4.915, 19.877], [8.152, 10.004, 23.134], [-0.069, 6.506, 22.068], [-0.07, 10.004, 22.076], [5.956, 8.26, 22.035], [0.643, 4.754, 23.841], [3.931, 4.785, 21.151], [3.938, 1.228, 21.165], [1.342, 2.109, 15.683], [7.224, 3.134, 17.364], [3.43, 8.213, 16.61], [8.444, 4.786, 17.273], [9.368, 8.259, 22.777], [5.608, 10.234, 18.001], [3.011, 4.76, 22.953], [6.633, 3.301, 15.456], [7.367, 6.389, 19.436], [9.656, 7.518, 15.812], [1.039, 4.635, 11.989], [7.477, 3.1, 19.441], [0.494, 9.149, 15.775], [2.574, 10.076, 21.175], [0.643, 1.259, 23.85], [9.15, 1.132, 19.061], [2.358, 2.93, 17.268], [3.516, 10.087, 17.456], [6.432, 9.876, 16.276], [1.682, 3.006, 23.001], [0.642, 8.253, 23.848], [7.302, 10.032, 19.286], [8.586, 8.256, 18.959], [2.304, 8.285, 19.572], [9.903, 9.702, 18.578], [2.463, 2.978, 21.196], [1.609, 9.239, 12.86], [9.146, 9.944, 15.084], [6.952, 7.752, 14.097], [1.21, 0.711, 13.963], [3.298, 6.45, 17.616], [5.798, 5.328, 13.892], [7.599, 1.188, 14.87], [3.117, 4.427, 19.274], [1.541, 6.516, 18.736], [9.385, 9.594, 12.902], [2.727, 5.084, 15.76], [8.145, 8.168, 11.429], [7.422, 7.592, 17.379], [7.266, 9.786, 10.586], [4.988, 8.298, 18.193], [7.825, 8.523, 15.651], [0.972, 0.393, 16.778], [4.176, 3.038, 18.299]]}, "run_times": ["melt and quench of 2 cells with the learned potential PET-MAD, 64 runs (162 atoms): 2,588 to 4,811 s each on 4 vCPUs (AMD EPYC, Intel Xeon).", "r²SCAN relaxation, 127 runs (162 atoms): 123 to 1,212 s each on 16 vCPUs (AMD EPYC, Intel Xeon).", "HSE06 single point, 3 runs (162 atoms): 427 to 565 s each on 16 vCPUs (AMD EPYC)."]}